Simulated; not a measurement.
{"formula": "LaPoCl", "space_group": "P4/nmm", "property": "spin–orbit splittings at the band edges", "method": {"name": "r²SCAN with spin–orbit coupling", "program": "dft", "known_error": "In our tests on 11 semiconductors with no atom heavier than tellurium, r²SCAN's split-off energies were typically 5% under the measured ones (in Carrier and Wei, arXiv:cond-mat/0403409), while its gaps are usually too narrow, and its spin splittings have had only one test against measurement (Sakano et al., arXiv:1205.3005)."}, "notes": ["The bands, and so the gap, were made self-consistent with spin–orbit coupling, with no atom moved.", "The crystal has an inversion, which with time reversal keeps every level twofold, so no band's spins are split.", "The remaining notes are on the crystal's structure and ground state.", "Nearly all the compounds of Po from which the hull is built are copies of like elements' compounds, so a missing competing phase is likelier than usual.", "The ground state's two gaps alone don't show whether spin–orbit coupling has inverted the bands.", "Without spin–orbit coupling, the gap in r²SCAN+rVV10 of a compound of Pb, Bi or Po can be far wider than the real one, as it is in PbTe and Bi₂Te₃.", "With spin–orbit coupling a gap in r²SCAN+rVV10 is usually too narrow, unless the bands are inverted, so it needn't be nearer the real one than the gap without."], "caution": "Some of these results are doubtful; see the notes after them.", "structure": {"origin_choice": 2, "cell": {"a": 4.589, "c": 8.436}, "sites": [["La", "2c", 0.25, 0.25, 0.2337], ["Po", "2c", 0.25, 0.25, 0.6369], ["Cl", "2a", 0.75, 0.25, 0]], "relaxed_in": "r²SCAN+rVV10", "starting_structure": "a guess, made by putting other elements into another crystal's structure, with its cell estimated from like compounds, by learned potentials and a fit to DFT's volumes"}, "values": {"r²SCAN_gap_without_the_coupling_eV": 0.8, "r²SCAN_gap_with_the_coupling_eV": 0.14, "valence_top_at": "Γ", "conduction_bottom_at": "Γ", "valence_spin_splitting_meV": 0, "valence_spin_splitting_coefficient_α_eV_Å": 0, "conduction_spin_splitting_meV": 0, "conduction_spin_splitting_coefficient_α_eV_Å": 0}, "ground_state": {"method": "r²SCAN+rVV10", "program": "dft", "energy_above_hull_meV_per_atom": 0, "magnetic_order": "none"}, "notes_on_the_results": {"notes": ["In so narrow a gap the coupling may have inverted the bands, which this calculation doesn't check.", "Without the coupling, the valence edge at Γ has three levels within 129 meV. With it, the second pair of levels there lies 104 meV lower than the first, and the third 1.75 eV lower. The closest fit to one threefold level has a split-off energy of 1.70 eV. That doesn't count as a value, since the coupling may have carried them past the other edge.", "Without the coupling, the conduction edge isn't a threefold level that lies clear of the other bands, so it gets no split-off energy."]}, "run_times": {"this_property": ["r²SCAN single point, 2 runs (6 atoms): 4 s (75 k-points) and 7 s (192 k-points) on 4 vCPUs (AMD EPYC).", "r²SCAN single point with band energies, 2 runs (6 atoms, 128 k-points): 6 s (bands at 3 k-points) and 11 s (bands at 91 k-points) on 4 vCPUs (AMD EPYC).", "r²SCAN+SOC single point with band energies (6 atoms, 100 k-points, with a search for the band edges over many further k-points): 23 s on 16 vCPUs (AMD EPYC).", "Together these used 8.0 vCPU-minutes."]}}